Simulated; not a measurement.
{"subject": "Diffusion of B as an interstitial along the coincidence interface of C54 TiSi2(001) with Ti-terminated TiN(111)", "series": ["Interstitials diffusing along the coincidence interface of C54 TiSi2(001) with Ti-terminated TiN(111), in which the moving element changes", "Diffusion of B as an interstitial along interfaces of TiSi2 (C54), in which the liner or cap changes"], "method": "Plane-wave PAW r²SCAN, at a cutoff of 510 eV, with no spin–orbit coupling, zero-point energy, tunnelling or entropy. The periodic cell has 259 sites and one defect, 12.6 Å from its images. Its size is fixed, as are the atoms at its second interface, 13.0 Å away through the TiSi2 and 9.7 Å on the other side. The perfect crystal's cell has 96 sites, and meshes that are about as dense. A learned potential proposed the defect's forms and the hops between them, some of several atoms at once, from 4.5 Å into the TiSi2, where heights are negative, to 1.0 Å beyond the interface. The guest wasn't tried on the sites of the TiN or inside that, where it may lie lower. An optimiser of ours then relaxed on r²SCAN's forces the forms that might be lowest, and the forms and saddles of the lowest routes, aiming at 0.03 eV/Å, on 4 k-points and with a Gaussian smearing of 0.25 eV. Those runs had no spin. For some lesser hop it found only a path that stays under the route's top, and no saddle. Hops in which atoms pass from site to site in a ring round the cell, or that take an antisite about half its width from the rest of the defect, were left out. Each relaxed hop was traced from end to end, in steps that move no atom by more than about 1 Å, so a short one may have no points but its ends and its top. No frequencies were calculated. Each energy is a single point on 19 k-points, with a search for lower electronic states, extrapolated from a smearing of 0.15 eV. There the program solves a few k-points and interpolates to the rest, and the search's trials take a coarser mesh. The other methods are such single points on r²SCAN's deciding structures, on 19 k-points, scaled to their own volume of TiSi2: PBEsol (480 eV, lengths × 0.996) and RPBE (480 eV, lengths × 1.0114). Lengths, charges and moments are r²SCAN's. A route is a chain of hops that carries B on without end, at least partly along the named direction, and its migration barrier is its highest point over that defect's lowest form. Each migration barrier counts from the lowest state in its own cell, so where the interface binds the mover it can have a higher one than the crystal and still carry more.", "known_errors": "In random cases without a gap, a second search, twice as hard and on another potential, changed the easiest direction's value by 0.03 eV on average (2% of the mean value), and by over 0.1 eV in 4 of 32, and the other direction's by 0.02 eV on average (1% of the mean value), and by over 0.1 eV in 3 of 32. In tests, mostly of metals' grain boundaries, a new search in a cell of about twice the area changed the easiest direction's value by 0.15 eV on average (8% of the mean value), and by over 0.1 eV in 7 of 12, and the other direction's by 0.13 eV on average (6% of the mean value), and by over 0.1 eV in 3 of 11. One ordered boundary or interface at 0 K isn't a real one, which is more disordered and has many routes.", "lab_check": "This sort missed its lab check, of activation energies along wires' interfaces. Differences between liners or caps were off by 0.39 eV, or 128% of their measured size. Real liners and caps are often amorphous, and ours are crystals.", "clean_interface": {"method": "r²SCAN", "surface_cells_of_wire_and_partner": [7, 19], "angle_between_their_shortest_lattice_vectors_deg": 4.2, "wire_strain_percent": 0, "partner_principal_strains_percent": [-3.1, -3.6], "wire_thickness_A": 13.0, "partner_thickness_A": 9.7, "wire_atoms_in_a_full_layer": 21, "wire_atoms_added_at_the_interface": 0, "wires_outer_layers": [{"atoms": 21, "spacing_from_the_partners_first_layer_A": 2.31}], "pairs_across_the_interface": {"Si-N": {"shortest_A": 3.43}, "Si-Ti": {"shortest_A": 2.47, "within_3.25_A": {"pairs_per_nm2": 26.2, "mean_A": 2.76}}, "Ti-N": {"shortest_A": 3.65}, "Ti-Ti": {"shortest_A": 2.58, "within_3.84_A": {"pairs_per_nm2": 21.8, "mean_A": 3.21}}}, "work_of_separation_J_m2": 3.96, "work_of_parting_one_layer_within_the_wire_J_m2": 2.94, "doubts": ["Some of these results are doubtful; see the notes after them."], "found_by": "learned potentials' searches over translations and the number of the wire's formula units, with the lowest forms relaxed in r²SCAN. The orientation and termination were chosen, and the interface was kept sharp.", "notes_on_the_results": {"doubts": ["It has an electronic state 0.27 eV a cell below the one in which it was relaxed."]}}, "doubts": ["Some of these results are doubtful; see the notes after them."], "in_the_perfect_crystal": [{"defect": "B as an interstitial", "searched": {"PET-MAD": {"starts": 29, "forms": 2, "paths": 24}, "r²SCAN": {"forms": 1, "paths": 1}}, "forms": [{"form": "A", "B": {"neighbours_A": {"Si": [2.0, 2.0, 2.03, 2.03]}, "next_atom_beyond_those_A": 2.49, "Voronoi_volume_A3": 9.4, "Bader_charge_e": -2.35}, "over_the_lowest_form_eV": {"r²SCAN": 0.0}}], "main_hops": [{"hop": 1, "between_forms": ["A", "A"], "atoms_that_move_A": [["B", 2.4]], "B_at_the_top": {"neighbours_A": {"Si": [1.93, 2.02, 2.3], "Ti": [2.21]}, "next_atom_beyond_those_A": 2.56, "Voronoi_volume_A3": 11.2}, "top_over_its_two_ends_eV": {"r²SCAN": [1.71, 1.71]}, "top_over_the_lowest_form_eV": {"r²SCAN": 1.71}}], "lowest_route_in_any_direction": {"hops_in_a_repeat": 2, "repeat_A": 4.75, "highest_hop": 1, "migration_barrier_eV": {"r²SCAN": 1.71, "PBEsol": 1.75, "RPBE": 1.6}}}], "at_the_interface": [{"defect": "B as an interstitial", "searched": {"PET-MAD": {"starts": 224, "forms": 68, "paths": 654}, "r²SCAN": {"forms": 17, "paths": 14, "further_tops_looked_at": 14}}, "forms": [{"form": "A", "B": {"height_A": -0.53, "neighbours_A": {"Si": [1.92, 1.95]}, "next_atom_beyond_those_A": 2.26, "Voronoi_volume_A3": 9.9, "moment_muB": -0.0}, "over_the_lowest_form_eV": {"r²SCAN": 0.0}}, {"form": "B", "B": {"height_A": -0.59, "neighbours_A": {"Si": [1.91, 1.92]}, "next_atom_beyond_those_A": 2.3, "Voronoi_volume_A3": 9.8, "moment_muB": -0.0}, "over_the_lowest_form_eV": {"r²SCAN": 0.11}}, {"form": "C", "B": {"height_A": -0.32, "neighbours_A": {"Si": [1.92, 1.96], "Ti": [2.14, 2.26, 2.33, 2.39, 2.46]}, "next_atom_beyond_those_A": 3.09, "Voronoi_volume_A3": 9.7, "moment_muB": -0.0}, "over_the_lowest_form_eV": {"r²SCAN": 0.15}}, {"form": "D", "B": {"height_A": -0.27, "neighbours_A": {"Si": [1.96, 1.96], "Ti": [2.16, 2.2, 2.28, 2.38]}, "next_atom_beyond_those_A": 2.78, "Voronoi_volume_A3": 9.9, "moment_muB": -0.0}, "over_the_lowest_form_eV": {"r²SCAN": 0.54}}, {"form": "E", "B": {"height_A": -0.29, "neighbours_A": {"Si": [1.93, 1.97]}, "next_atom_beyond_those_A": 2.19, "Voronoi_volume_A3": 10.1, "moment_muB": 0.0}, "atoms_between_sites": ["B", "Si"], "host_atoms_well_off_their_sites": 1, "over_the_lowest_form_eV": {"r²SCAN": 0.7}}, {"form": "F", "B": {"height_A": -2.25, "neighbours_A": {"Si": [2.03, 2.06, 2.07, 2.09], "Ti": [2.45, 2.49, 2.52, 2.56]}, "next_atom_beyond_those_A": 3.27, "Voronoi_volume_A3": 9.5, "moment_muB": -0.0}, "over_the_lowest_form_eV": {"r²SCAN": 0.82}}, {"form": "G", "B": {"height_A": -0.68, "neighbours_A": {"Si": [1.95, 1.97], "Ti": [2.22, 2.23]}, "next_atom_beyond_those_A": 2.54, "Voronoi_volume_A3": 11.0, "moment_muB": -0.0}, "atoms_between_sites": ["B", "Si", "Ti"], "host_atoms_well_off_their_sites": 1, "over_the_lowest_form_eV": {"r²SCAN": 1.72}}, {"form": "H", "B": {"height_A": -1.42, "neighbours_A": {"Si": [1.95, 2.18, 2.27, 2.52], "Ti": [2.1, 2.22, 2.4]}, "next_atom_beyond_those_A": 2.89, "Voronoi_volume_A3": 10.0, "moment_muB": 0.0}, "atoms_between_sites": ["B", "Si"], "over_the_lowest_form_eV": {"r²SCAN": 1.75}}], "main_hops": [{"hop": 1, "between_forms": ["D", "E"], "atoms_that_move_A": [["B", 2.72], ["Si", 0.89]], "B_at_the_top": {"height_A": -0.49, "neighbours_A": {"Si": [1.98, 2.11], "Ti": [2.18, 2.18]}, "next_atom_beyond_those_A": 2.43, "Voronoi_volume_A3": 10.7, "moment_muB": -0.0}, "top_over_its_two_ends_eV": {"r²SCAN": [1.18, 1.01]}, "top_over_the_lowest_form_eV": {"r²SCAN": 1.71}}, {"hop": 2, "between_forms": ["F", "H"], "atoms_that_move_A": [["B", 1.43]], "B_at_the_top": {"height_A": -1.53, "neighbours_A": {"Si": [1.96, 2.17, 2.35, 2.39], "Ti": [2.14, 2.25, 2.5]}, "next_atom_beyond_those_A": 2.68, "Voronoi_volume_A3": 10.0, "moment_muB": 0.0}, "top_over_its_two_ends_eV": {"r²SCAN": [0.93, 0.01]}, "top_over_the_lowest_form_eV": {"r²SCAN": 1.76}}, {"hop": 3, "between_forms": ["D", "G"], "atoms_that_move_A": [["B", 1.82], ["Si", 1.07], ["Si", 0.8]], "B_at_the_top": {"height_A": -0.6, "neighbours_A": {"Si": [2.02, 2.37], "Ti": [2.11, 2.26, 2.33]}, "next_atom_beyond_those_A": 2.87, "Voronoi_volume_A3": 11.8, "moment_muB": 0.0}, "top_over_its_two_ends_eV": {"r²SCAN": [1.35, 0.17]}, "top_over_the_lowest_form_eV": {"r²SCAN": 1.89}}, {"hop": 4, "between_forms": ["E", "B"], "atoms_that_move_A": [["B", 2.03], ["Si", 0.99]], "B_at_the_top": {"height_A": -0.48, "neighbours_A": {"Si": [2.0, 2.41, 2.67], "Ti": [2.16, 2.21, 2.32, 2.67]}, "next_atom_beyond_those_A": 2.98, "Voronoi_volume_A3": 11.4, "moment_muB": 0.0}, "top_over_its_two_ends_eV": {"r²SCAN": [1.26, 1.86]}, "top_over_the_lowest_form_eV": {"r²SCAN": 1.96}}], "lowest_route_along_[110]": {"hops_in_a_repeat": 13, "repeat_A": {"[110]": 2.32, "the normal to [110]": 12.4}, "highest_hop": 4, "migration_barrier_eV": {"r²SCAN": 1.96, "PBEsol": 1.77, "RPBE": 1.73}}, "lowest_route_along_the_normal_to_[110]": {"hops_in_a_repeat": 13, "repeat_A": {"[110]": 2.32, "the normal to [110]": 12.4}, "highest_hop": 4, "migration_barrier_eV": {"r²SCAN": 1.96, "PBEsol": 1.77, "RPBE": 1.73}}}], "result": {"in the perfect crystal": {"migration_barrier_eV": {"r²SCAN": 1.71, "PBEsol": 1.75, "RPBE": 1.6}}, "along [110]": {"migration_barrier_eV": {"r²SCAN": 1.96, "PBEsol": 1.77, "RPBE": 1.73}}, "along the normal to [110]": {"migration_barrier_eV": {"r²SCAN": 1.96, "PBEsol": 1.77, "RPBE": 1.73}}, "segregation_energy_eV_negative_if_bound": {"r²SCAN": -1.21, "PBEsol": -1.18, "RPBE": -1.15}, "easiest_top_over_the_lowest_state_in_the_perfect_crystal_eV": {"r²SCAN": 0.75, "PBEsol": 0.58, "RPBE": 0.58}, "easiest_direction_less_the_perfect_crystal_eV": {"r²SCAN": 0.25, "PBEsol": 0.01, "RPBE": 0.13}, "agreement": "In r²SCAN and RPBE the migration barrier is higher along the interface. In PBEsol the difference is within 0.05 eV of zero. They span 0.24 eV, or 96% of the largest.", "with_the_segregation_energy_counted": {"about": "That difference plus the segregation energy is the change in the activation energy of the flux that this defect carries, while it's dilute and in equilibrium with the perfect crystal. A strongly bound one soon fills its sites, and then gains less. Another defect may carry more.", "easiest_direction_less_the_perfect_crystal_eV": {"r²SCAN": -0.95, "PBEsol": -1.17, "RPBE": -1.02}, "agreement": "The methods agree on the sign. In r²SCAN, PBEsol and RPBE that flux has a lower activation energy along the interface. They span 0.22 eV, or 19% of the largest."}, "log10_rates": {"about": "The common logarithm of (kT/h) exp(−E/kT), per second, with that migration barrier as E. The prefactor is assumed, and entropies and correlation are left out, so it may be off by a few powers of ten. It's for a defect that is already there.", "at_100_C": {"easiest direction": {"r²SCAN": -13.6, "PBEsol": -11.0, "RPBE": -10.5, "spread": 3.1}, "perfect crystal": {"r²SCAN": -10.2, "PBEsol": -10.7, "RPBE": -8.7, "spread": 2.0}}, "at_400_C": {"easiest direction": {"r²SCAN": -1.5, "PBEsol": -0.1, "RPBE": 0.2, "spread": 1.7}, "perfect crystal": {"r²SCAN": 0.3, "PBEsol": 0.0, "RPBE": 1.2, "spread": 1.2}}}}, "structures": {"of": "B as an interstitial, at the interface, relaxed in r²SCAN", "cell_A": [[11.873, 4.1324, 0.0], [2.3153, 12.3972, 0.0], [-0.4881, -0.3071, 22.7451]], "interface_at_z_A": 11.37, "symbols": "Ti Si Si Ti Si Si Ti Si Si Ti Si Si Ti Si Si Ti Si Si Ti Si Si N N N N N N N N N N N N N N N N N N N Ti Ti Ti Ti Ti Ti Ti Ti Ti Ti Ti Ti Ti Ti Ti Ti Ti Ti Ti Ti Si Si Ti Si Si Ti Si Si Ti Si Si Ti Si Si Ti Si Si Ti Si Si Ti Si Si Ti Si Si Ti Si Si Ti Si Si Ti Si Si Ti Si Si Ti Si Si Ti Si Si Ti Si Si Ti Si Si Ti Si Si Ti Si Si Ti Si Si Ti Si Si Ti Si Si Ti Si Si Ti Si Si Ti Si Si Ti Si Si Ti Si Si Ti Si Si Ti Si Si Ti Si Si Ti Si Si Ti Si Si Ti Si Si Ti Si Si Ti Si Si Ti Ti Ti Ti Ti Ti Ti Ti Ti Ti Ti Ti Ti Ti Ti Ti Ti Ti Ti N N N N N N N N N N N N N N N N N N N Ti Ti Ti Ti Ti Ti Ti Ti Ti Ti Ti Ti Ti Ti Ti Ti Ti Ti Ti N N N N N N N N N N N N N N N N N N N Ti Ti Ti Ti Ti Ti Ti Ti Ti Ti Ti Ti Ti Ti Ti Ti Ti Ti Ti B", "lowest_form_A": [[10.78, 3.99, 22.34], [1.66, 9.38, 22.08], [3.86, 11.01, 22.12], [1.28, 3.96, 22.32], [1.2, 1.2, 22.13], [3.49, 2.71, 22.09], [6.07, 3.89, 22.26], [8.49, 13.6, 22.07], [10.8, 15.09, 22.11], [3.9, 8.21, 22.34], [3.76, 5.58, 22.23], [6.18, 6.66, 22.09], [8.49, 8.15, 22.32], [8.52, 5.52, 22.1], [10.83, 6.71, 22.5], [6.21, 12.27, 22.3], [6.18, 9.6, 22.48], [8.54, 10.79, 22.1], [10.92, 12.4, 22.26], [10.83, 9.56, 22.09], [1.32, 6.6, 22.24], [5.99, 2.88, 18.67], [3.14, 3.07, 18.7], [6.67, 12.86, 18.7], [7.94, 10.29, 18.73], [1.49, 0.72, 18.71], [5.06, 10.46, 18.77], [6.32, 7.89, 18.76], [10.49, 5.06, 18.76], [2.17, 10.71, 18.74], [3.45, 8.09, 18.72], [4.68, 5.48, 18.72], [11.15, 15.07, 18.68], [12.44, 12.46, 18.71], [1.85, 5.72, 18.75], [9.55, 12.66, 18.68], [10.83, 10.04, 18.68], [12.1, 7.46, 18.77], [9.22, 7.67, 18.74], [7.62, 5.27, 18.7], [6.11, 4.57, 19.76], [3.23, 4.67, 19.95], [4.56, 2.11, 19.88], [8.08, 11.99, 19.93], [1.66, 2.39, 19.91], [5.14, 12.14, 19.87], [6.49, 9.55, 20.03], [10.57, 6.72, 20.02], [0.03, -0.02, 19.91], [3.5, 9.74, 19.92], [4.81, 7.1, 19.93], [8.97, 4.28, 19.94], [12.47, 14.15, 19.89], [1.94, 7.45, 19.95], [9.67, 14.33, 19.91], [10.93, 11.7, 19.77], [12.23, 9.16, 19.92], [9.32, 9.36, 19.87], [7.72, 6.92, 19.89], [12.55, 14.66, 1.53], [3.03, 9.11, 1.64], [3.06, 11.9, 1.62], [0.7, 2.23, 1.71], [5.34, 13.27, 1.6], [3.08, 3.67, 1.63], [5.42, 2.26, 1.52], [10.11, 13.27, 1.58], [7.86, 3.66, 1.59], [3.05, 6.39, 1.68], [5.36, 5.0, 1.6], [5.48, 7.77, 1.71], [7.8, 6.39, 1.62], [10.12, 5.03, 1.69], [10.17, 7.78, 1.72], [5.39, 10.55, 1.7], [7.8, 9.12, 1.72], [7.84, 11.88, 1.65], [10.18, 10.52, 1.6], [12.5, 9.13, 1.67], [12.61, 11.92, 1.6], [3.02, 10.53, 3.78], [3.07, 7.78, 3.79], [5.39, 9.13, 3.81], [3.06, 2.26, 3.76], [5.43, 11.95, 3.8], [7.71, 13.29, 3.73], [10.13, 14.66, 3.75], [10.2, 11.94, 3.73], [12.48, 13.29, 3.74], [5.42, 6.36, 3.8], [5.48, 3.64, 3.74], [7.75, 4.98, 3.79], [10.17, 6.38, 3.83], [10.23, 3.64, 3.77], [0.64, 0.84, 3.82], [7.78, 10.54, 3.8], [7.82, 7.76, 3.81], [10.14, 9.16, 3.77], [12.54, 10.55, 3.76], [0.7, 3.66, 3.78], [3.02, 5.0, 3.78], [1.84, 8.5, 5.89], [4.2, 7.08, 5.9], [4.25, 9.87, 5.9], [4.2, 12.6, 5.94], [6.56, 11.23, 5.93], [4.3, 1.61, 5.9], [8.97, 12.62, 5.85], [11.31, 11.24, 5.86], [11.38, 14.02, 5.9], [4.24, 4.32, 5.92], [6.58, 2.95, 5.92], [6.66, 5.71, 5.96], [9.0, 4.33, 5.94], [13.66, 15.35, 5.94], [11.41, 5.7, 5.95], [6.6, 8.45, 5.93], [8.93, 7.04, 5.95], [8.99, 9.79, 5.87], [11.35, 8.46, 5.87], [1.83, 2.93, 5.87], [1.88, 5.74, 5.87], [4.22, 8.48, 8.01], [4.24, 5.75, 8.05], [6.52, 7.08, 8.1], [6.55, 12.64, 8.08], [6.65, 9.87, 8.03], [9.06, 11.16, 7.87], [11.36, 12.61, 8.05], [11.37, 9.87, 7.95], [1.8, 7.08, 7.98], [6.57, 4.33, 8.16], [9.01, 13.95, 8.01], [11.26, 15.34, 8.09], [11.37, 4.33, 8.15], [1.9, 9.86, 8.07], [4.2, 11.2, 8.06], [8.96, 8.46, 8.08], [9.01, 5.73, 8.11], [11.26, 7.12, 8.01], [1.86, 4.33, 7.97], [1.84, 1.63, 8.02], [4.18, 2.97, 8.1], [2.9, 6.36, 10.1], [5.14, 5.18, 10.36], [5.43, 7.99, 10.22], [5.56, 10.68, 10.13], [7.83, 9.15, 10.34], [8.05, 11.8, 9.86], [10.19, 10.53, 10.1], [12.46, 9.11, 9.94], [12.48, 12.02, 10.36], [5.52, 2.22, 10.1], [10.21, 13.19, 10.31], [7.82, 3.59, 10.33], [12.55, 14.78, 10.17], [2.96, 8.97, 10.2], [3.18, 11.64, 10.32], [7.72, 6.29, 10.18], [10.15, 5.07, 10.36], [10.09, 7.9, 10.34], [0.5, 2.34, 10.1], [5.02, 13.54, 10.25], [2.86, 3.67, 10.29], [12.56, 14.09, 12.67], [9.71, 14.38, 12.5], [10.95, 11.74, 12.56], [12.18, 9.1, 12.4], [8.07, 11.94, 12.42], [9.34, 9.31, 12.57], [10.59, 6.67, 12.5], [5.17, 12.15, 12.52], [6.43, 9.48, 12.52], [7.74, 6.96, 12.68], [8.99, 4.32, 12.52], [3.58, 9.85, 12.48], [4.86, 7.08, 12.49], [6.19, 4.5, 12.54], [1.99, 7.42, 12.52], [3.3, 4.78, 12.52], [4.46, 2.1, 12.53], [1.64, 2.38, 12.55], [-0.08, 0.02, 12.55], [11.05, 13.39, 13.74], [8.18, 13.59, 13.69], [9.45, 10.99, 13.7], [10.73, 8.37, 13.71], [6.57, 11.19, 13.69], [7.83, 8.62, 13.76], [9.11, 5.99, 13.76], [3.66, 11.45, 13.73], [4.94, 8.8, 13.69], [6.23, 6.19, 13.73], [7.51, 3.59, 13.76], [2.11, 9.05, 13.72], [3.34, 6.44, 13.72], [4.63, 3.81, 13.7], [12.35, 10.77, 13.67], [1.74, 4.06, 13.67], [2.99, 1.41, 13.74], [0.12, 1.66, 13.73], [12.68, 15.78, 13.76], [11.18, 15.05, 14.97], [5.98, 2.87, 14.92], [9.57, 12.66, 14.92], [10.86, 10.06, 14.92], [6.68, 12.86, 14.93], [7.95, 10.26, 14.94], [9.22, 7.68, 14.98], [1.49, 0.7, 14.95], [5.06, 10.48, 14.93], [6.33, 7.88, 14.97], [7.61, 5.26, 14.96], [2.2, 10.7, 14.96], [3.46, 8.1, 14.94], [4.74, 5.48, 14.94], [12.46, 12.44, 14.95], [1.84, 5.7, 14.91], [3.11, 3.1, 14.94], [12.11, 7.45, 14.92], [10.48, 5.06, 14.96], [9.68, 14.32, 16.2], [4.49, 2.14, 16.2], [8.06, 11.94, 16.21], [9.34, 9.33, 16.22], [5.18, 12.15, 16.22], [6.44, 9.54, 16.23], [7.72, 6.94, 16.24], [-0.01, -0.01, 16.24], [3.58, 9.76, 16.23], [4.83, 7.15, 16.23], [6.1, 4.54, 16.21], [12.57, 14.12, 16.23], [1.96, 7.37, 16.21], [3.22, 4.76, 16.21], [10.95, 11.71, 16.2], [12.22, 9.11, 16.21], [1.61, 2.38, 16.22], [10.61, 6.72, 16.23], [9.0, 4.34, 16.23], [7.49, 3.61, 17.46], [4.59, 3.82, 17.47], [8.19, 13.6, 17.47], [9.44, 10.98, 17.46], [2.98, 1.43, 17.49], [6.56, 11.2, 17.51], [7.82, 8.6, 17.53], [0.12, 1.66, 17.53], [3.68, 11.43, 17.5], [4.95, 8.83, 17.53], [6.21, 6.22, 17.49], [12.69, 15.79, 17.52], [2.06, 9.04, 17.5], [3.34, 6.42, 17.5], [11.06, 13.39, 17.47], [12.34, 10.78, 17.48], [1.72, 4.04, 17.51], [10.73, 8.39, 17.5], [9.11, 6.0, 17.52], [6.66, 12.74, 10.85]], "top_of_the_easiest_route_A": [[10.78, 3.99, 22.34], [1.66, 9.38, 22.08], [3.86, 11.01, 22.12], [1.28, 3.96, 22.32], [1.2, 1.2, 22.13], [3.49, 2.71, 22.09], [6.07, 3.89, 22.26], [8.49, 13.6, 22.07], [10.8, 15.09, 22.11], [3.9, 8.21, 22.34], [3.76, 5.58, 22.23], [6.18, 6.66, 22.09], [8.49, 8.15, 22.32], [8.52, 5.52, 22.1], [10.83, 6.71, 22.5], [6.21, 12.27, 22.3], [6.18, 9.6, 22.48], [8.54, 10.79, 22.1], [10.92, 12.4, 22.26], [10.83, 9.56, 22.09], [1.32, 6.6, 22.24], [5.99, 2.88, 18.67], [3.14, 3.07, 18.7], [6.67, 12.86, 18.7], [7.94, 10.29, 18.73], [1.49, 0.72, 18.71], [5.06, 10.46, 18.77], [6.32, 7.89, 18.76], [10.49, 5.06, 18.76], [2.17, 10.71, 18.74], [3.45, 8.09, 18.72], [4.68, 5.48, 18.72], [11.15, 15.07, 18.68], [12.44, 12.46, 18.71], [1.85, 5.72, 18.75], [9.55, 12.66, 18.68], [10.83, 10.04, 18.68], [12.1, 7.46, 18.77], [9.22, 7.67, 18.74], [7.62, 5.27, 18.7], [6.11, 4.57, 19.76], [3.23, 4.67, 19.95], [4.56, 2.11, 19.88], [8.08, 11.99, 19.93], [1.66, 2.39, 19.91], [5.14, 12.14, 19.87], [6.49, 9.55, 20.03], [10.57, 6.72, 20.02], [0.03, -0.02, 19.91], [3.5, 9.74, 19.92], [4.81, 7.1, 19.93], [8.97, 4.28, 19.94], [12.47, 14.15, 19.89], [1.94, 7.45, 19.95], [9.67, 14.33, 19.91], [10.93, 11.7, 19.77], [12.23, 9.16, 19.92], [9.32, 9.36, 19.87], [7.72, 6.92, 19.89], [12.61, 14.7, 1.53], [3.09, 9.17, 1.64], [3.12, 11.96, 1.61], [0.76, 2.3, 1.72], [5.4, 13.33, 1.6], [3.14, 3.73, 1.62], [5.47, 2.32, 1.52], [10.17, 13.31, 1.58], [7.91, 3.72, 1.58], [3.11, 6.44, 1.68], [5.42, 5.06, 1.61], [5.54, 7.83, 1.69], [7.86, 6.44, 1.62], [10.19, 5.1, 1.69], [10.23, 7.84, 1.72], [5.44, 10.6, 1.7], [7.86, 9.18, 1.72], [7.9, 11.93, 1.64], [10.24, 10.57, 1.6], [12.55, 9.18, 1.7], [12.66, 11.96, 1.59], [3.15, 10.59, 3.77], [3.2, 7.85, 3.77], [5.52, 9.2, 3.8], [3.17, 2.34, 3.76], [5.55, 12.02, 3.79], [7.85, 13.35, 3.71], [10.26, 14.72, 3.74], [10.34, 12.0, 3.73], [12.6, 13.35, 3.73], [5.56, 6.43, 3.78], [5.6, 3.7, 3.72], [7.88, 5.05, 3.78], [10.3, 6.45, 3.83], [10.35, 3.7, 3.75], [0.76, 0.91, 3.82], [7.92, 10.6, 3.8], [7.96, 7.83, 3.81], [10.27, 9.22, 3.8], [12.68, 10.61, 3.79], [0.83, 3.73, 3.81], [3.14, 5.06, 3.8], [2.0, 8.58, 5.86], [4.36, 7.18, 5.87], [4.4, 9.97, 5.89], [4.37, 12.72, 5.93], [6.71, 11.31, 5.89], [4.47, 1.7, 5.83], [9.12, 12.7, 5.83], [11.46, 11.3, 5.9], [11.53, 14.1, 5.88], [4.42, 4.43, 5.9], [6.76, 3.05, 5.9], [6.83, 5.82, 5.95], [9.16, 4.43, 5.92], [13.82, 15.47, 5.91], [11.58, 5.82, 5.95], [6.76, 8.55, 5.93], [9.1, 7.17, 5.96], [9.16, 9.92, 5.91], [11.51, 8.56, 5.92], [1.99, 3.04, 5.96], [2.06, 5.81, 5.94], [4.46, 8.58, 7.98], [4.49, 5.88, 7.99], [6.83, 7.22, 8.13], [6.75, 12.74, 7.96], [6.86, 10.0, 8.02], [9.21, 11.32, 7.95], [11.56, 12.71, 8.06], [11.63, 9.96, 8.05], [2.02, 7.23, 8.01], [6.8, 4.45, 8.13], [9.23, 14.05, 7.94], [11.46, 15.43, 8.08], [11.58, 4.43, 8.13], [2.04, 9.98, 7.97], [4.38, 11.31, 8.04], [9.2, 8.6, 8.13], [9.26, 5.81, 8.05], [11.54, 7.22, 8.06], [2.18, 4.42, 8.17], [2.12, 1.7, 8.1], [4.45, 2.99, 7.99], [3.32, 6.69, 10.09], [5.84, 5.94, 10.29], [5.48, 8.3, 10.37], [5.69, 10.78, 10.1], [7.95, 9.44, 10.34], [8.05, 12.04, 9.9], [10.37, 10.65, 10.12], [12.89, 9.44, 10.19], [12.67, 12.2, 10.36], [5.79, 2.25, 10.07], [10.42, 13.28, 10.33], [8.02, 3.72, 10.28], [12.82, 14.88, 10.13], [3.22, 9.34, 9.97], [3.45, 12.0, 10.33], [8.26, 6.54, 10.16], [10.38, 5.06, 10.4], [10.53, 8.07, 10.34], [0.74, 2.35, 10.15], [5.72, 13.46, 10.3], [4.15, 4.19, 10.14], [12.52, 14.05, 12.61], [9.66, 14.37, 12.48], [10.93, 11.72, 12.57], [12.09, 9.02, 12.5], [8.04, 11.9, 12.4], [9.32, 9.27, 12.54], [10.56, 6.66, 12.51], [5.12, 12.15, 12.52], [6.42, 9.51, 12.52], [7.64, 6.93, 12.65], [9.0, 4.34, 12.53], [3.56, 9.8, 12.41], [4.8, 7.1, 12.56], [6.12, 4.5, 12.44], [1.92, 7.3, 12.5], [3.16, 4.75, 12.55], [4.42, 2.18, 12.47], [1.59, 2.35, 12.66], [-0.08, -0.01, 12.56], [11.01, 13.38, 13.73], [8.15, 13.59, 13.65], [9.41, 10.98, 13.69], [10.67, 8.34, 13.76], [6.54, 11.2, 13.68], [7.8, 8.59, 13.75], [9.06, 5.99, 13.75], [3.65, 11.42, 13.72], [4.92, 8.8, 13.71], [6.17, 6.17, 13.74], [7.48, 3.6, 13.71], [2.08, 9.01, 13.67], [3.3, 6.42, 13.74], [4.57, 3.82, 13.68], [12.3, 10.73, 13.69], [1.68, 4.03, 13.75], [2.98, 1.41, 13.74], [0.07, 1.63, 13.77], [12.65, 15.75, 13.74], [11.16, 15.04, 14.94], [5.95, 2.87, 14.88], [9.54, 12.66, 14.9], [10.81, 10.04, 14.93], [6.67, 12.87, 14.9], [7.92, 10.26, 14.93], [9.19, 7.66, 14.97], [1.47, 0.67, 14.97], [5.04, 10.47, 14.92], [6.3, 7.86, 14.98], [7.56, 5.25, 14.95], [2.17, 10.68, 14.94], [3.41, 8.09, 14.93], [4.7, 5.47, 14.94], [12.43, 12.43, 14.94], [1.81, 5.69, 14.95], [3.09, 3.08, 14.96], [12.07, 7.43, 14.98], [10.45, 5.04, 14.96], [9.65, 14.32, 16.19], [4.48, 2.14, 16.2], [8.04, 11.93, 16.2], [9.31, 9.32, 16.22], [5.18, 12.14, 16.21], [6.43, 9.54, 16.23], [7.7, 6.93, 16.24], [-0.03, -0.03, 16.23], [3.56, 9.76, 16.22], [4.81, 7.15, 16.23], [6.08, 4.53, 16.2], [12.55, 14.11, 16.21], [1.94, 7.37, 16.22], [3.2, 4.76, 16.22], [10.92, 11.71, 16.2], [12.2, 9.1, 16.23], [1.59, 2.36, 16.24], [10.58, 6.71, 16.24], [8.97, 4.32, 16.22], [7.48, 3.6, 17.46], [4.59, 3.82, 17.47], [8.18, 13.6, 17.47], [9.43, 10.98, 17.46], [2.98, 1.42, 17.49], [6.55, 11.2, 17.51], [7.81, 8.6, 17.53], [0.11, 1.65, 17.53], [3.68, 11.43, 17.5], [4.94, 8.83, 17.53], [6.2, 6.21, 17.49], [12.68, 15.78, 17.51], [2.05, 9.04, 17.49], [3.33, 6.42, 17.51], [11.05, 13.39, 17.47], [12.33, 10.78, 17.48], [1.72, 4.04, 17.53], [10.71, 8.38, 17.51], [9.1, 5.99, 17.52], [2.56, 3.24, 10.89]]}, "notes_on_the_results": {"doubts": ["For B as an interstitial, at the interface: in r²SCAN and RPBE, the cell without the defect is magnetic, which may be an artefact.", "For B as an interstitial, at the interface: the final single point at its lowest form is magnetic, which lowers it by 0.28 eV in r²SCAN and 0.06 eV in RPBE, and it wasn't relaxed in that state.", "For B as an interstitial, at the interface: the final single point at its highest point along [110] is magnetic, which lowers it by 0.19 eV in r²SCAN, and it wasn't relaxed in that state.", "For B as an interstitial, at the interface: the final single point at its highest point along the normal to [110] is magnetic, which lowers it by 0.19 eV in r²SCAN, and it wasn't relaxed in that state."]}, "run_times": ["search for forms and paths on the learned potential PET-MAD (260 atoms): 10,526 s on 16 vCPUs (AMD EPYC).", "r²SCAN relaxations of forms, paths and saddles in the DFT code, 17 runs (260 atoms): 15 to 255 s each on one H100.", "force constants on the learned potential PET-MAD, from which DFT's optimiser starts, 12 runs (260 atoms): 112 to 698 s each on 8 vCPUs (AMD EPYC, Intel Xeon).", "search for forms and paths on the learned potential PET-MAD, 14 runs (97 to 260 atoms): 2 to 2,981 s each on 8 vCPUs (AMD EPYC, Intel Xeon).", "r²SCAN single point, with a search for lower electronic states, in the DFT code, 12 runs (260 atoms): 137 to 208 s each on one H100.", "PBEsol stresses of the perfect crystal, for its lattice, in the DFT code (6 atoms): 76 s on 16 vCPUs (AMD EPYC).", "PBEsol single point, with a search for lower electronic states, in the DFT code, 2 runs (260 atoms): 136 to 137 s each on one H100.", "RPBE stresses of the perfect crystal, for its lattice, in the DFT code (6 atoms): 59 s on 16 vCPUs (AMD EPYC).", "RPBE single point, with a search for lower electronic states, in the DFT code, 2 runs (260 atoms): 91 to 155 s each on one H100.", "r²SCAN single point, with a search for lower electronic states, in the DFT code (259 atoms): 137 s on one H200.", "PBEsol single point, with a search for lower electronic states, in the DFT code (259 atoms): 158 s on one H200.", "RPBE single point, with a search for lower electronic states, in the DFT code (259 atoms): 99 s on one H200.", "r²SCAN relaxations of forms, paths and saddles in the DFT code, 2 runs (97 atoms): 260 to 616 s each on 8 vCPUs (AMD EPYC 9755).", "r²SCAN single point, with a search for lower electronic states, in the DFT code, 3 runs (96 to 97 atoms): 461 to 717 s each on 8 vCPUs (AMD EPYC, AMD EPYC 9755).", "PBEsol single point, with a search for lower electronic states, in the DFT code, 3 runs (96 to 97 atoms): 241 to 317 s each on 8 vCPUs (AMD EPYC, AMD EPYC 9755).", "RPBE single point, with a search for lower electronic states, in the DFT code, 3 runs (96 to 97 atoms): 206 to 404 s each on 8 vCPUs (AMD EPYC, AMD EPYC 9755)."]}